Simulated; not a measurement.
{"formula": "CsRu(PO4)2", "space_group": "P-3", "property": "band gap", "method": {"name": "HSE06, without phonons or spin–orbit coupling", "program": "dft", "known_error": "In our one test on a magnet of a 4d or 5d metal HSE06's gap was about 2 eV wider than the measured one, and in 44 magnetic insulators of 3d metals it missed by 0.7 eV on average."}, "notes": ["Whether the gap is direct is judged in the zone of the magnetic cell, which is twice as large as the crystal's primitive cell and folds its bands.", "The remaining notes are on the crystal's structure and ground state.", "r²SCAN can choose the wrong magnetic order, or give one to a crystal that really has none."], "caution": "The crystal's structure or ground state is in some doubt; see the notes after the results.", "structure": {"cell": {"a": 4.852, "c": 9.147}, "sites": [["Cs", "1a", 0, 0, 0], ["Ru", "1b", 0, 0, 0.5], ["P", "2d", "1/3", "2/3", 0.3155], ["O", "2d", "1/3", "2/3", 0.1532], ["O", "6g", 0.0565, 0.3484, 0.377]], "relaxed_in": "r²SCAN", "starting_structure": "a calculated one, made by putting other elements into a structure from the Materials Project or the Crystallography Open Database and relaxing it with the learned potential PET-OMat"}, "values": {"band_gap_eV": 2.05, "gap_type": "indirect", "least_direct_gap_eV": 2.16}, "ground_state": {"method": "r²SCAN", "program": "dft", "energy_above_hull_meV_per_atom": 0, "band_gap_eV": 0.9, "magnetic_order": "antiferromagnetic"}, "notes_on_the_results": {"notes": ["The remaining notes are on the crystal's structure and ground state.", "A non-collinear magnetic order, of which none was calculated, is likely to be lower.", "The ground state leaves out spin–orbit coupling, which is strong on Ru, and can change or remove the moments, and with them the order and any gap."]}, "run_times": {"this_property": ["HSE06 single point with band energies (24 atoms, 30 k-points, bands at 9 k-points, spin-polarised): 45 s on 16 vCPUs (AMD EPYC)."]}}